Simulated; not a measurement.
{"formula": "Cd2P3Cl", "space_group": "C2/c", "property": "relaxed structure and formation energy", "method": {"name": "r²SCAN", "program": "dft", "known_error": "On compounds other than oxides and halides in our tests, it missed measured formation enthalpies by 0.06 eV per atom and volumes by 1.6% on average. Its competing phases and elements may have used one too. Put on one zero, their energies agreed within 0.13 meV per atom in nine of ten, but about one magnetic run in fifty ended in another state."}, "notes": ["A learned potential took the relaxation's first steps, and DFT finished it. No distortion of lower symmetry was looked for, except any that an order of spins or orbitals brings, so the crystal may be unstable against one.", "The hull is built from a list of measured and predicted phases of these elements, in the same method. Most of those were relaxed by a learned potential and then loosely by DFT, which in a few left the potential's cell as it was.", "A label such as P1 counts that element's sites, in the structure's order.", "The formation energy is relative to hcp Cd, black P (measured enthalpies usually start from red P or else from white P, which lies higher) and Cl₂ molecules.", "The gap in r²SCAN is typically 20 to 30% too narrow, by our tests."], "values": {"formation_energy_eV_per_atom": -0.495, "energy_above_hull_meV_per_atom": 2, "cohesive_energy_eV_per_atom": 2.76, "band_gap_eV": 1.48, "gap_is_direct": false, "least_direct_gap_eV": 1.92, "density_g_per_cm3": 4.32, "volume_Å3_per_atom": 22.62, "magnetic_order": "none", "dimensions_of_bonding": 3, "is_polar": false, "nearest_neighbours_Å": {"P–P": 2.19, "Cd–P": 2.54, "Cd–Cl": 2.72}, "neighbours": {"Cd": "3 P (1 at 2.54, 1 at 2.57 and 1 at 2.65 Å) and 1 Cl at 2.72 Å [CdP₃Cl, with angles of 91 to 148°]", "P1": "2 P at 2.20 Å (104° apart) and 2 Cd at 2.54 Å", "P2": "2 P at 2.19 and 2.20 Å (99° apart) and 2 Cd at 2.57 and 2.65 Å", "Cl": "2 Cd at 2.72 Å (90° apart)"}, "shortest_distances_of_other_pairs_Å": {"Cd–Cd": 3.68}, "lowest_mixture_of_other_formulas": [{"formula": "CdP2", "space_group": "P4_12_12", "share_of_atoms": 0.75, "formation_energy_eV_per_atom": -0.203, "structure_is_from": "the Materials Project"}, {"formula": "CdCl2", "space_group": "R-3m", "share_of_atoms": 0.25, "formation_energy_eV_per_atom": -1.378, "structure_is_from": "the Materials Project"}], "energy_above_that_mixture_meV_per_atom": 2}, "measured": ["Measured: band gap 1.87 eV (powder).", "Measured on Cd2P3Cl (Cc): volume 22.13 Å³/atom (diffraction)."], "structure": {"cell": {"a": 8.027, "b": 9.055, "c": 7.6, "beta": 100.58}, "sites": [["Cd", "8f", 0.2433, 0.1514, 0.2868], ["P", "4e", 0, 0.8038, 0.25], ["P", "8f", 0.1159, 0.0463, 0.9653], ["Cl", "4e", 0, 0.3636, 0.25]], "relaxed_in": "r²SCAN", "before_relaxation": {"source": "a calculated one from the Materials Project", "space_group": "C2/c", "cell": {"a": 8.036, "b": 9.06, "c": 7.594, "beta": 100.57}, "sites": [["Cd", "8f", 0.2433, 0.1519, 0.2868], ["P", "4e", 0, 0.8047, 0.25], ["P", "8f", 0.1153, 0.046, 0.9652], ["Cl", "4e", 0, 0.3639, 0.25]]}}, "notes_on_the_results": {"notes": ["Through its 3 P and 1 Cl, Cd shares corners with 4 Cd (Cd–Cl/P–Cd 90 to 128°).", "No other structure of this formula was found to lie lower.", "The relaxed crystal is itself among the listed phases, one from the Materials Project, and the Materials Project or the COD lists a sample in its space group.", "No moments survive from a start with parallel spins.", "The band gap is indirect, from a point near k = (0.73, 0, −0.23) to a point near k = (0, 0.56, 0). The least direct gap lies at the zone-boundary point k = (0, 1, 0). Here k is in the reciprocal axes of the conventional cell."]}, "run_times": {"relaxation_and_ground_state": ["r²SCAN single point, 2 runs (12 atoms): 10 s (36 k-points, spin-polarised) and 16 s (144 k-points) on 4 vCPUs (AMD EPYC).", "r²SCAN relaxation (12 atoms, 36 k-points, 5 steps): 11 s on 4 vCPUs (AMD EPYC).", "r²SCAN single point with band energies (12 atoms, 36 k-points, bands at 86 k-points): 7 s on 16 vCPUs (AMD EPYC).", "r²SCAN single point with band energies, 2 runs (12 atoms, 36 k-points): 8 s (bands at 33 k-points) and 8 s (bands at 25 k-points) on 4 vCPUs (AMD EPYC).", "Together these used 5.4 vCPU-minutes."]}}